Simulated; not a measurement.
{"formula": "Co23B6", "space_group": "Fm-3m", "property": "dilute substitutional solute", "of": {"solute": "Cu"}, "method": {"name": "r²SCAN supercell, relaxed in a fixed cell and corrected for its strain", "program": "dft", "known_error": "In pure non-magnetic metals, plain r²SCAN missed 22 measured heats of solution by 0.13 eV on average and up to 0.5, 32 changes of volume by 0.6 Å³ and up to 3.8, with transition metals' the worst, and 18 bindings with a vacancy by 0.07 eV and up to 0.2, and all three heats at saturation were 0.3 to 0.7 eV too high; no compound was checked; no magnet was checked in this functional."}, "notes": ["An element's sites are numbered in the order in which the structure lists them.", "The remaining notes are on the crystal's structure and ground state.", "r²SCAN puts the magnetic metals Cr, Fe and Co too low in energy beside many of their compounds, so one that has been made can seem unstable, most of all where that element is among its competing phases.", "r²SCAN can give a metal moments that are too large, or that the real one lacks, and can choose the wrong order."], "structure": {"cell": {"a": 10.373}, "sites": [["Co", "4a", 0, 0, 0], ["Co", "8c", 0.25, 0.25, 0.25], ["Co", "32f", 0.3798, 0.3798, 0.3798], ["Co", "48h", 0, 0.1706, 0.1706], ["B", "24e", 0.2759, 0, 0]], "relaxed_in": "r²SCAN", "starting_structure": "a measured one from the Crystallography Open Database"}, "values": {"replaces": "Co", "site": ["Co", "4a", 0, 0, 0], "heat_of_solution_from_its_element_eV": 0.07, "chemical_potential_of_the_replaced_atom_for_that_heat_from_its_element_eV": 0.0, "heat_of_solution_at_saturation_eV": 0.07, "change_of_volume_Å3_per_solute_atom": 0.2}, "ground_state": {"method": "r²SCAN", "program": "dft", "energy_above_hull_meV_per_atom": 34, "magnetic_order": "ferromagnetic"}, "notes_on_the_results": {"notes": ["One atom of Cu took the place of one of Co or B in a ferromagnetic supercell of 116 atoms that repeats every 10.4 Å, and the atoms were relaxed in the fixed cell. Each of five unlike sites was calculated.", "Its heat of solution on Co1 is 0.07 eV, counted from fcc Cu (space group Fm-3m). By these energies the host lies above a mixture of other phases, and so can't grow in equilibrium. The conditions that those would set stand in for its growth, with a chemical potential, counted from the element at 0 K, of 0.00 eV for Co. The heat would be 0.45 eV on Co3, 0.50 eV on Co4, 0.82 eV on Co2 and 2.90 eV on B. None of the compounds of Cu that were calculated would form first in that growth, so the heat at saturation is the same. The higher the heat at saturation, the less dissolves. The host lies 34 meV per atom above its competing phases of other formulas, and is taken as level with them for the chemical potentials, which is a convention: setting them by the host and some of those phases could move a heat by many times that much.", "With the Cu on Co1, relaxing moves the nearest atoms: 12 Co by 0.01 Å outwards; 6 B by under 0.01 Å. The Cu stays on the site, and as nearest neighbours has 12 Co at 2.51 Å and 6 B at 2.86 Å. By the cell's stress and the host's bulk modulus, each atom of Cu would hardly change the crystal's volume, by 0.2 Å³. The Cu has next to no moment. It changes the crystal's net moment by −2.08 μB.", "On Co3 the Cu would change the volume by +1.5 Å³, has next to no moment, and has 3 B at 2.12 Å and 4 Co at 2.44 to 2.48 Å. On Co4 it would change the volume by +1.1 Å³, has next to no moment, and has 2 B at 2.12 Å and 6 Co at 2.39 to 2.52 Å. On Co2 it would change the volume by +2.2 Å³, has a moment of 0.18 μB along the host's, and has 16 Co at 2.38 to 2.84 Å. On B it would change the volume by +11.5 Å³, has a moment of 0.19 μB along the host's, and has 8 Co at 2.24 Å.", "No site between the atoms was calculated. Each cell was relaxed again after the Cu had been pushed 0.3 Å off its place, so that no symmetry could hold it. That gained no more than 0.02 eV. A lower form may still have been missed. Zero-point motion and the entropy of vibrations are left out."]}, "run_times": {"this_property": ["Choice of a supercell, 2 runs: 2 s each on 16 vCPUs (AMD EPYC).", "r²SCAN single point (29 atoms, 8×8×8 k-mesh, spin-polarised): 36 s on 16 vCPUs (AMD EPYC).", "r²SCAN single point, 17 runs (spin-polarised): from 35 s (29 atoms, 8×8×8 k-mesh) to 27 min (116 atoms, 128 k-points) on 16 vCPUs (AMD EPYC), summing to 99 min.", "r²SCAN relaxation in a fixed cell, 15 runs (116 atoms, 3×3×3 k-mesh, spin-polarised): from 88 s (4 steps) to 18 min (5 steps) on 16 vCPUs (AMD EPYC), summing to 1.9 h.", "Together these used 57 vCPU-hours.", "Its runs, timed or not, include those on the perfect crystal, but not any shared ones behind its elements' energies and its competing phases."]}}